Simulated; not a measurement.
{"formula": "LaFeGe2", "space_group": "P-1", "property": "plasma frequency and Fermi velocity", "method": {"name": "r²SCAN", "program": "The DFT code and BoltzTraP2 26.3.1", "known_error": "In our tests on 28 metals, its plasma frequencies missed the measured ones by 13% in the median and were mostly too high, most of all in the magnets Fe and FeSn, at 1.7 and 2.6 times the measured."}, "notes": ["BoltzTraP2 interpolated the bands from 7652 irreducible k-points. The sums over the Fermi surface are at 300 K, without spin–orbit coupling. The plasma frequency is Drude's, unscreened. All electrons are taken to have one mean free path λ, which isn't calculated. Correlations that make electrons heavier are left out.", "These are the figures of the magnetic order that is given, and can change much with that order.", "The remaining notes are on the crystal's structure and ground state.", "r²SCAN puts the magnetic metals Cr, Fe and Co too low in energy beside many of their compounds, so one that has been made can seem unstable, most of all where that element is among its competing phases.", "r²SCAN can give a metal moments that are too large, or that the real one lacks, and can choose the wrong order."], "caution": "The crystal's structure or ground state is in some doubt; see the notes after the results.", "structure": {"cell": {"a": 4.325, "b": 4.47, "c": 8.644, "alpha": 104.26, "beta": 90.07, "gamma": 90.22}, "sites": [["La", "2i", 0.2481, 0.1146, 0.2102], ["Fe", "2i", 0.223, 0.361, 0.6245], ["Ge", "2i", 0.2462, 0.4506, 0.9091], ["Ge", "2i", 0.27, 0.786, 0.5003]], "relaxed_in": "r²SCAN", "starting_structure": "a guess, made by putting other elements into another crystal's structure, and relaxing or resizing it with learned potentials"}, "values": {"plasma_frequency_eV": 1.97, "rms_fermi_velocity_1e5_m_per_s": 2.77, "resistivity_times_mean_free_path_1e-16_ohm_m2": 38.4, "lowest_plasma_frequency_eV": 1.54, "highest_plasma_frequency_eV": 2.2, "resistivity_times_mean_free_path_along_best_axis_1e-16_ohm_m2": 30.5, "resistivity_times_mean_free_path_along_worst_axis_1e-16_ohm_m2": 60.1}, "ground_state": {"method": "r²SCAN", "program": "dft", "energy_above_hull_meV_per_atom": 45, "magnetic_order": "antiferromagnetic"}, "notes_on_the_results": {"notes": ["The plasma frequency is 2.20 eV at 26° from the normal to the bc plane, 2.10 at 13° from [1−1−1] and 1.54 at 27° from b, with a root mean square of 1.97. On their own k-mesh, these sums have 0.39 states per eV and atom at the Fermi level.", "The resistivity times λ is 30.5 × 10⁻¹⁶ Ω m² at 29° from [111], 34.7 at 17° from [1−1−1] and 60.1 at 26° from [01−1], with a harmonic mean of 38.4.", "The remaining notes are on the crystal's structure and ground state.", "The crystal's relaxation began in space group Cmcm with 8 atoms in the primitive cell, and didn't keep that symmetry.", "Against the structure on which the magnetic orders were first compared, the lowest one's relaxation strains the crystal by up to 2.1% and shifts atoms by up to 0.25 Å."]}, "run_times": {"this_property": ["r²SCAN single point with band energies, 26 runs (16 atoms, 280 k-points, spin-polarised): from 65 s (bands at 320 k-points) to 2.3 min (bands at 589 k-points) on 16 vCPUs (AMD EPYC), summing to 47 min.", "BoltzTraP2, band interpolation and Boltzmann transport, 4 runs (16 atoms): from 4 s (12 bands, 122 irreducible k-points) to 37 s (14 bands, 2,647 irreducible k-points) on 4 vCPUs (AMD EPYC), summing to 52 s.", "BoltzTraP2, band interpolation and Boltzmann transport (16 atoms, 14 bands, 7,652 irreducible k-points): 2.2 min on 32 vCPUs (AMD EPYC).", "Together these used 14 vCPU-hours."]}}